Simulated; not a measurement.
{"formula": "Hf6CN", "space_group": "P-31c", "property": "plasma frequency and Fermi velocity", "method": {"name": "r²SCAN", "program": "The DFT code and BoltzTraP2 26.3.1", "known_error": "In our tests on 28 metals, its plasma frequencies missed the measured ones by 13% in the median and were mostly too high, most of all in the magnets Fe and FeSn, at 1.7 and 2.6 times the measured."}, "notes": ["BoltzTraP2 interpolated the bands from 1808 irreducible k-points. The sums over the Fermi surface are at 300 K, without spin–orbit coupling. The plasma frequency is Drude's, unscreened. All electrons are taken to have one mean free path λ, which isn't calculated. Correlations that make electrons heavier are left out."], "values": {"plasma_frequency_eV": 2.18, "rms_fermi_velocity_1e5_m_per_s": 2.14, "resistivity_times_mean_free_path_1e-16_ohm_m2": 24.0, "lowest_plasma_frequency_eV": 2.17, "highest_plasma_frequency_eV": 2.19, "resistivity_times_mean_free_path_along_best_axis_1e-16_ohm_m2": 24.0, "resistivity_times_mean_free_path_along_worst_axis_1e-16_ohm_m2": 24.1}, "structure": {"cell": {"a": 5.606, "c": 10.436}, "sites": [["Hf", "12i", 0.0119, 0.3327, 0.124], ["C", "2c", "1/3", "2/3", 0.25], ["N", "2b", 0, 0, 0]], "relaxed_in": "r²SCAN", "starting_structure": "a calculated one from the Alexandria database"}, "ground_state": {"method": "r²SCAN", "program": "dft", "energy_above_hull_meV_per_atom": 61, "magnetic_order": "none"}, "notes_on_the_results": {"notes": ["The plasma frequency is 2.17 eV in the ab plane and 2.19 along c, with a root mean square of 2.18. On their own k-mesh, these sums have 0.70 states per eV and atom at the Fermi level.", "The resistivity times λ is 24.0 × 10⁻¹⁶ Ω m² in the ab plane and 24.1 along c, with a harmonic mean of 24.0."]}, "run_times": {"this_property": ["r²SCAN single point with band energies, 10 runs (16 atoms, 196 k-points): from 14 s (bands at 44 k-points) to 67 s (bands at 904 k-points) on 16 vCPUs (AMD EPYC), summing to 7.2 min.", "BoltzTraP2, band interpolation and Boltzmann transport, 5 runs (16 atoms, 9 bands): from 3 s (44 irreducible k-points) to 31 s (1,808 irreducible k-points) on 4 vCPUs (AMD EPYC), summing to 48 s.", "Together these used 2.0 vCPU-hours."]}}